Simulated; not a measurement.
{"material": "amorphous SiO₂/largely crystalline HfO₂ with an oxide layer of Tb", "family": "dipole layers between amorphous silica and largely crystalline hafnia", "design": {"dopant": "Tb", "codopant": null, "share": 50}, "added_cations_1e14_per_cm2": {"Tb": 7.26}, "method": "Learned potentials made this structure. NEP89 quenched the two films, and PET-MAD relaxed them, and then, with every mass set to 25 u, melted the middle of the stack at 5000 K, held it at 3200 K for 4.5 ps, cooled it to 1400 K in 9 ps and then to 100 K, and relaxed it. r²SCAN in our DFT code at 500 eV (PAW, Γ point, dipole correction) then relaxed it for up to 12 steps, towards 0.12 eV/Å. Atoms tagged 0 stayed where the potentials put them, and those tagged 2 moved as one body. The undoped stacks' and crystalline oxides' values were calculated beforehand in our DFT code, with the same PAW files. A threshold shift is the vacuum step of a blank, which is the same stack with a layer of HfO₂, less this stack's. The learned potential is poor for open 4f shells, so it melted Y in place of Tb, and only the DFT relaxation tells the two apart. There Tb is trivalent, with its 4f electrons held in the core, so their levels are left out of the gap.", "check_against_measurements": "This method missed its check: for six elements, differences between mean shifts were 0.32 V off, where 0.25 was allowed and predicting no change gives 0.44. That supports a large change's direction, and not its size. The other quantities are unchecked. No measured shift was compared for Tb.", "limits": "There is no silicon channel, gate metal or fixed charge, and the layer was put at the interface by hand. The potentials have no explicit long-range electrostatics. PET-MAD's energies favour large dipoles more than r²SCAN's do, so it probably exaggerates differences between layers. The slab's free faces can set its gap. The melt's height is fixed by an assumed volume for each oxide, which the added thickness mostly repeats.", "note": "This is one small glass. Its step scatters from glass to glass by 0.6 to 1.2 V, depending on the layer, so only the mean of many is a prediction. A state's shares are as our DFT code divides it among the atoms, and another division would give other shares.", "caution": "Some of these results are doubtful; see the notes after them.", "zero_of_the_shifts": "The blank only adds HfO₂ to HfO₂, which should shift nothing, yet its vacuum step lies 0.26 ± 0.05 V from that of the stack with no layer, for an unknown cause. So the zero of these shifts is unsure by about that much, and those from the blank were mostly more negative than the measured ones.", "threshold_shift_of_all_cells_V": {"mean": -0.387, "standard_error": 0.08, "cells": 128, "mean_from_the_stack_with_no_layer": -0.123}, "r2SCAN": {"vacuum_step_hafnia_less_silica_eV": -1.551, "slab_gap_eV": 3.974, "highest_filled_state_shares": {"O": 0.95, "Si": 0.01, "Hf": 0.04, "Tb": 0.01}, "lowest_empty_state_shares": {"O": 0.4, "Si": 0.0, "Hf": 0.59, "Tb": 0.0}, "threshold_shift_V": 0.667, "largest_force_left_eV_per_angstrom": 0.366, "dopants": {"Tb": {"effective_coordination_number": 4.9, "oxygen_bond_angstrom": 2.262, "share_of_its_oxygens_on_Si": 0.55, "share_of_its_oxygens_on_Hf": 0.48}}, "Si_O_Si_bridges": 41, "oxygens_on_one_Si": 15, "O_O_bonds": 0}, "structure_from_the_learned_potentials": {"cell_angstrom": [10.5, 10.5, 29.0], "elements": "O Si O O O O Si O O O Si O O Si O O Si Si Si O O Si O O O Si Si O Si O O O Si O O Si Si O O Si O Si O Si O O O O Si Si O O Si O O Si O O Si O O O O O O O Si O O O Si O O O Hf O O O O O Hf O O Hf O O Hf O O O Hf O O O Hf O O O Hf O Hf O O O O O O O O O O O Hf O O Hf Hf Hf O O Hf O O Hf Hf Hf Hf Hf Hf Hf O O O Hf Hf Hf O O O O O O Hf O Tb O O Tb O O Tb O Tb O O Tb O O Tb O Tb Tb O O", "tags": "01001000101100110111010010110011010010011000100000010010000101110110111111221222111211221221211221211122211212222211212222212122211111112111121211111111111111111111", "positions_angstrom": [[7.891, 5.193, 6.225], [9.403, 1.73, 10.571], [6.822, 0.282, 7.955], [1.609, 0.13, 7.906], [2.101, 1.335, 10.035], [0.536, 1.276, 5.784], [8.693, 3.921, 6.889], [8.406, 7.182, 7.926], [0.341, 1.624, 11.839], [0.491, 7.145, 7.819], [8.912, 4.666, 10.004], [7.776, 1.848, 9.827], [2.058, 3.404, 5.275], [9.74, 7.282, 8.865], [9.768, 6.055, 9.974], [7.136, 8.948, 9.853], [4.563, 2.6, 8.164], [0.834, 5.728, 16.496], [3.553, 3.99, 10.608], [7.484, 5.054, 10.711], [5.439, 8.671, 7.658], [8.533, 9.145, 10.744], [3.94, 5.146, 5.136], [1.858, 6.798, 5.546], [2.983, 5.204, 9.745], [4.308, 0.776, 5.835], [5.946, 5.553, 10.792], [1.862, 6.338, 17.758], [6.03, 9.64, 8.809], [7.02, 7.79, 5.752], [6.178, 10.418, 16.481], [3.019, 1.096, 12.511], [7.302, 1.797, 8.221], [9.712, 8.655, 9.708], [4.41, 7.724, 5.391], [0.564, 7.515, 6.222], [7.241, 2.963, 14.093], [9.622, 7.086, 5.594], [4.414, 2.258, 5.086], [1.932, 1.849, 11.55], [8.933, 0.202, 11.211], [1.221, 1.483, 8.708], [6.127, 2.892, 8.262], [3.434, 6.524, 5.872], [4.977, 4.332, 11.367], [3.928, 3.719, 7.209], [5.436, 10.142, 5.478], [4.317, 1.161, 7.427], [8.194, 6.815, 6.346], [3.628, 3.622, 5.62], [8.135, 2.38, 6.937], [3.159, 8.996, 12.867], [0.884, 2.815, 6.204], [3.536, 6.479, 7.482], [10.175, 1.476, 9.157], [1.424, 10.497, 6.284], [8.848, 4.271, 8.45], [2.868, 0.084, 5.547], [5.616, 8.594, 6.042], [9.471, 3.4, 10.844], [0.703, 9.109, 5.965], [5.88, 6.749, 11.881], [2.412, 3.412, 11.582], [5.097, 10.388, 9.914], [10.112, 3.799, 6.116], [4.084, 2.734, 9.695], [3.83, 6.446, 9.052], [1.507, 2.741, 7.721], [5.405, 5.971, 9.329], [8.472, 8.282, 12.088], [2.999, 10.354, 13.66], [3.562, 7.788, 9.825], [7.912, 1.768, 13.154], [8.09, 9.102, 18.582], [10.066, 0.695, 22.384], [8.319, 10.079, 22.097], [0.125, 8.517, 19.143], [6.567, 9.757, 23.909], [8.317, 7.355, 21.905], [8.314, 2.106, 21.898], [6.482, 5.237, 18.421], [4.087, 0.054, 14.868], [0.933, 1.629, 18.016], [4.816, 8.61, 23.486], [3.278, 2.524, 16.001], [6.492, 1.04, 20.269], [1.315, 8.611, 23.49], [1.315, 4.833, 22.1], [9.851, 3.375, 19.94], [4.815, 10.08, 22.095], [8.315, 3.357, 23.484], [10.373, 6.895, 15.944], [8.316, 4.83, 22.098], [4.721, 6.394, 18.294], [8.508, 7.476, 19.689], [3.067, 2.064, 23.853], [3.07, 7.316, 23.862], [8.277, 1.399, 18.383], [6.566, 5.944, 22.389], [5.232, 9.166, 18.782], [1.362, 6.951, 19.654], [6.06, 3.75, 19.852], [4.814, 4.832, 22.098], [6.562, 7.316, 23.857], [6.565, 2.065, 23.852], [2.898, 3.448, 19.521], [7.982, 6.584, 17.988], [4.812, 7.357, 21.902], [3.101, 6.169, 20.356], [4.814, 2.106, 21.898], [10.062, 2.063, 23.856], [1.315, 10.081, 22.097], [3.065, 0.695, 22.383], [1.312, 7.359, 21.907], [0.095, 1.993, 15.352], [7.951, 2.712, 19.836], [8.317, 8.609, 23.488], [1.789, 1.285, 16.154], [3.064, 9.757, 23.91], [1.312, 2.108, 21.9], [4.814, 3.357, 23.484], [10.067, 9.756, 23.913], [10.063, 7.314, 23.866], [1.09, 2.551, 19.848], [10.065, 5.947, 22.392], [1.421, 10.127, 19.175], [1.314, 3.359, 23.486], [6.568, 0.694, 22.382], [3.064, 5.947, 22.39], [6.737, 0.062, 18.44], [10.041, 6.223, 20.247], [2.239, 10.094, 17.268], [5.155, 1.684, 18.024], [3.659, 5.745, 16.612], [4.55, 7.602, 19.852], [5.237, 2.433, 16.107], [6.565, 4.505, 23.911], [4.164, 7.362, 15.791], [7.929, 3.953, 18.215], [2.917, 0.867, 20.184], [0.084, 4.486, 17.127], [10.065, 4.504, 23.914], [4.489, 2.366, 19.799], [3.064, 4.505, 23.913], [4.652, 8.663, 11.425], [5.93, 10.174, 12.491], [0.051, 0.714, 20.26], [5.96, 1.462, 11.558], [8.883, 9.975, 15.121], [7.447, 2.619, 15.691], [4.203, 9.248, 16.709], [2.712, 8.569, 19.628], [8.775, 8.164, 16.426], [6.605, 6.544, 20.174], [7.246, 7.813, 14.882], [9.348, 2.806, 16.973], [7.631, 4.462, 13.702], [1.553, 0.09, 14.404], [9.947, 0.702, 13.753], [5.634, 2.529, 13.991], [7.664, 6.58, 13.211], [6.821, 9.967, 14.445], [5.287, 4.374, 16.756], [2.069, 5.292, 15.528]]}, "structure_after_r2SCAN": {"cell_angstrom": [10.5, 10.5, 29.0], "elements": "O Si O O O O Si O O O Si O O Si O O Si Si Si O O Si O O O Si Si O Si O O O Si O O Si Si O O Si O Si O Si O O O O Si Si O O Si O O Si O O Si O O O O O O O Si O O O Si O O O Hf O O O O O Hf O O Hf O O Hf O O O Hf O O O Hf O O O Hf O Hf O O O O O O O O O O O Hf O O Hf Hf Hf O O Hf O O Hf Hf Hf Hf Hf Hf Hf O O O Hf Hf Hf O O O O O O Hf O Tb O O Tb O O Tb O Tb O O Tb O O Tb O Tb Tb O O", "tags": "01001000101100110111010010110011010010011000100000010010000101110110111111221222111211221221211221211122211212222211212222212122211111112111121211111111111111111111", "positions_angstrom": [[7.891, 5.193, 6.225], [9.363, 1.788, 10.519], [6.822, 0.282, 7.955], [1.609, 0.13, 7.906], [2.06, 1.394, 10.05], [0.536, 1.276, 5.784], [8.693, 3.921, 6.889], [8.406, 7.182, 7.926], [0.207, 1.682, 11.797], [0.491, 7.145, 7.819], [8.859, 4.702, 9.991], [7.76, 1.872, 9.806], [2.058, 3.404, 5.275], [9.74, 7.282, 8.865], [9.738, 6.073, 9.981], [7.123, 8.965, 9.876], [4.563, 2.6, 8.164], [-0.21, 5.678, 15.996], [3.5, 4.045, 10.577], [7.412, 5.056, 10.648], [5.439, 8.671, 7.658], [8.515, 9.155, 10.749], [3.94, 5.146, 5.136], [1.858, 6.798, 5.546], [2.931, 5.211, 9.665], [4.308, 0.776, 5.835], [5.914, 5.64, 10.808], [0.788, 6.284, 17.275], [6.03, 9.64, 8.809], [7.02, 7.79, 5.752], [5.666, 9.791, 16.439], [2.845, 1.187, 12.455], [7.302, 1.797, 8.221], [9.693, 8.652, 9.723], [4.41, 7.724, 5.391], [0.564, 7.515, 6.222], [6.697, 2.943, 13.9], [9.622, 7.086, 5.594], [4.414, 2.258, 5.086], [1.78, 1.97, 11.524], [8.896, 0.238, 11.15], [1.221, 1.483, 8.708], [6.127, 2.892, 8.262], [3.434, 6.524, 5.872], [4.895, 4.441, 11.33], [3.928, 3.719, 7.209], [5.436, 10.142, 5.478], [4.317, 1.161, 7.427], [8.194, 6.815, 6.346], [3.628, 3.622, 5.62], [8.135, 2.38, 6.937], [3.074, 9.075, 13.0], [0.884, 2.815, 6.204], [3.536, 6.479, 7.482], [10.161, 1.5, 9.126], [1.424, 10.497, 6.284], [8.848, 4.271, 8.45], [2.868, 0.084, 5.547], [5.616, 8.594, 6.042], [9.414, 3.441, 10.828], [0.703, 9.109, 5.965], [5.908, 6.816, 11.902], [2.32, 3.505, 11.536], [5.034, 10.345, 9.864], [10.112, 3.799, 6.116], [4.076, 2.753, 9.705], [3.756, 6.504, 9.059], [1.507, 2.741, 7.721], [5.346, 6.116, 9.368], [8.497, 8.439, 12.185], [2.729, 10.504, 13.579], [3.389, 7.815, 9.841], [7.483, 1.795, 12.987], [7.213, 9.08, 18.754], [8.975, 0.731, 22.029], [7.228, 10.115, 21.742], [-0.686, 8.552, 18.233], [5.476, 9.793, 23.554], [7.226, 7.391, 21.55], [7.223, 2.142, 21.542], [5.433, 5.152, 17.91], [3.731, 0.419, 14.858], [0.003, 1.617, 17.641], [3.725, 8.646, 23.131], [2.422, 2.795, 15.608], [5.402, 1.1, 19.943], [0.224, 8.647, 23.134], [0.224, 4.869, 21.744], [8.856, 3.365, 19.514], [3.724, 10.116, 21.739], [7.224, 3.393, 23.128], [9.252, 6.78, 15.364], [7.225, 4.866, 21.742], [3.638, 6.341, 17.866], [7.269, 7.293, 19.43], [1.976, 2.1, 23.498], [1.979, 7.352, 23.507], [7.302, 1.327, 18.124], [5.475, 5.98, 22.033], [4.242, 9.101, 18.596], [0.307, 6.997, 19.142], [5.002, 3.716, 19.378], [3.722, 4.868, 21.743], [5.472, 7.352, 23.502], [5.474, 2.101, 23.496], [1.924, 3.362, 19.018], [6.834, 6.622, 17.612], [3.721, 7.393, 21.547], [1.958, 6.141, 19.964], [3.722, 2.142, 21.542], [8.971, 2.099, 23.501], [0.224, 10.117, 21.742], [1.974, 0.731, 22.027], [0.221, 7.395, 21.552], [-0.585, 1.979, 14.981], [6.929, 2.732, 19.436], [7.226, 8.645, 23.133], [1.058, 1.428, 15.876], [1.973, 9.793, 23.554], [0.221, 2.144, 21.544], [3.723, 3.393, 23.128], [8.976, 9.792, 23.558], [8.972, 7.35, 23.51], [0.102, 2.519, 19.503], [8.974, 5.983, 22.036], [0.513, 10.144, 18.69], [0.223, 3.395, 23.13], [5.476, 0.73, 22.026], [1.973, 5.983, 22.035], [5.832, -0.072, 18.291], [8.997, 6.343, 19.861], [1.609, 10.233, 16.951], [4.263, 1.567, 17.52], [2.642, 5.652, 16.137], [3.473, 7.484, 19.493], [4.356, 2.423, 15.626], [5.474, 4.541, 23.556], [3.168, 7.28, 15.395], [6.931, 3.897, 17.772], [1.913, 0.872, 19.838], [-0.964, 4.457, 16.652], [8.974, 4.54, 23.558], [3.506, 2.269, 19.35], [1.973, 4.541, 23.558], [4.539, 8.631, 11.474], [5.63, 10.259, 12.45], [-0.894, 0.684, 19.833], [5.72, 1.514, 11.4], [8.472, 10.103, 15.172], [6.595, 2.247, 15.421], [3.497, 9.123, 16.418], [1.677, 8.551, 19.282], [8.074, 8.324, 16.424], [5.452, 6.414, 19.846], [6.759, 8.018, 14.666], [8.497, 2.621, 16.643], [7.236, 4.432, 13.823], [1.204, 0.155, 14.186], [9.523, 0.45, 13.465], [5.098, 2.641, 13.564], [7.689, 6.658, 13.426], [6.402, 10.214, 14.439], [4.416, 4.408, 16.259], [1.024, 5.306, 15.02]]}, "notes_on_the_results": {"known_limit": "Where our DFT code holds a lanthanide's 4f shell in the core, it uses pslibrary's PAW files with an added f projector. That projector was set by agreement with VASP, so a repeat in VASP isn't wholly independent. "}, "run_times": ["melt and quench of 2 cells with the learned potential PET-MAD, 64 runs (164 atoms): 2,140 to 5,360 s each on 4 vCPUs (AMD EPYC, Intel Xeon).", "r²SCAN relaxation in our DFT code, 128 runs (164 atoms): 125 to 1,209 s each on 16 vCPUs (AMD EPYC, Intel Xeon).", "HSE06 single point in our DFT code, 4 runs (164 atoms): 485 to 1,834 s each on 16 vCPUs (AMD EPYC, Intel Xeon)."]}